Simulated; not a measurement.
{"formula": "RbLuPo2", "space_group": "R-3m", "property": "refractive index and optical absorption", "method": {"name": "r²SCAN+rVV10 by independent particles, moved to HSE06's gap, without excitons, local fields, phonons or spin–orbit coupling", "program": "dft", "known_error": "In our test on PbTe, whose gap spin–orbit coupling nearly closes, this method falsely made it a solar cell of 28% efficiency."}, "notes": ["If p, d or f levels of Po form a band edge, spin–orbit coupling mixes them, which can shrink the spread between polarisations.", "The onsets share the error of HSE06's gap. We have no test against measurement on compounds of Po or At, and in our tests on 56 of Tl, Pb or Bi, HSE06 without spin–orbit coupling missed the measured gap by 0.5 eV on average, and was usually too wide.", "The remaining notes are on the crystal's structure and ground state.", "Nearly all the compounds of Po from which the hull is built are copies of like elements' compounds, so a missing competing phase is likelier than usual.", "Without spin–orbit coupling, the gap in r²SCAN+rVV10 of a compound of Pb, Bi or Po can be far wider than the real one, as it is in PbTe and Bi₂Te₃.", "With spin–orbit coupling a gap in r²SCAN+rVV10 is usually too narrow, so it needn't be nearer the real one than the gap without."], "caution": "Some of these results are doubtful; see the notes after them.", "values": {"refractive_index_at_long_wavelengths": 2.69, "electronic_permittivity": 7.24, "refractive_index_at_589_nm": 3.2, "refractive_index_at_589_nm_by_polarisation": {"across c": 3.35, "along c": 2.87}, "birefringence_at_long_wavelengths": 0.19, "birefringence_at_589_nm": 0.474, "abbe_number": null, "onset_of_direct_absorption_at_1_per_μm_eV": 2.2, "onset_above_band_gap_eV": 0.43, "onset_of_direct_absorption_at_10_per_μm_eV": 2.63, "direct_absorption_at_589_nm_per_μm": 0.64, "efficiency_of_an_ideal_solar_cell_0.5_μm_thick_by_direct_absorption_percent": 14.6}, "structure": {"cell": {"a": 4.514, "c": 25.826}, "sites": [["Rb", "3a", 0, 0, 0], ["Lu", "3b", 0, 0, 0.5], ["Po", "6c", 0, 0, 0.2335]], "relaxed_in": "r²SCAN+rVV10", "starting_structure": "a guess, made by putting other elements into another crystal's structure, with its cell estimated from like compounds, by learned potentials and a fit to DFT's volumes"}, "ground_state": {"method": "r²SCAN+rVV10", "program": "dft", "energy_above_hull_meV_per_atom": 0, "magnetic_order": "none"}, "notes_on_the_results": {"notes": ["Spin–orbit coupling takes much of HSE06's gap, so this spectrum, which lacks it, may be far from the real one.", "Every transition is moved up by 0.19 eV, which makes the least direct gap 2.04 eV, as in HSE06. The band gap in HSE06 is 1.76 eV, and without phonons nothing is absorbed between the two.", "The transition across r²SCAN+rVV10's least direct gap, at Γ, is allowed: its Kane energy 2|p|²/m is 6.10 eV, as a mean over polarisations (9.1 across c and 0.00 along c). That is summed over the 2 transitions within about 0.03 eV of the lowest.", "Some polarisation reaches 1 per μm at 2.12 eV, and at 2.58 eV all of them do, a spread of 0.46 eV. By axis, it is first reached at 2.12 eV across c and 2.58 eV along c.", "Up to 9 eV, the mean ε₂, smoothed by 0.1 eV, has peaks of 13 at 2.9 eV and 9.2 at 5.6 eV.", "Light of 589 nm lies above the direct gap, so the index there is the real part of a complex one, which we haven't tested and which can change fast with the wavelength. The mean index rises by 0.8438 from 656 to 486 nm, for an Abbe number of 2.6, which doesn't count, since the crystal absorbs at or near those wavelengths.", "Sunlight (AM1.5G) offers 20.7 mA/cm² above the band gap of 1.76 eV, of which a film 500 nm thick on a mirror, with no reflection at its front, absorbs 11.0 by direct transitions. With only the radiative loss of a perfect absorber with that gap, a film's efficiency would be 14.6%.", "Spin–orbit coupling, which is left out, narrows the least direct gap by 0.91 eV, and may move the onsets by as much. The absorption at 589 nm could then be much stronger. A solar cell's efficiency could be far from this one."]}, "run_times": {"this_property": ["HSE06 single point with band energies (4 atoms, 108 k-points, bands at 2 k-points): 20 s on 16 vCPUs (AMD EPYC).", "r²SCAN+rVV10 single point with independent-particle optics, 2 runs (4 atoms, 108 k-points): 24 s (1 k-point for the optics, 15 empty bands) and 4.7 min (32 empty bands, k·p interpolation between the k-points) on 4 vCPUs (Intel Xeon).", "Together these used 26 vCPU-minutes."]}}